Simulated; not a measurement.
{"formula": "SnGe3Te4", "space_group": "Pmn2_1", "property": "electric field gradients and quadrupole couplings", "method": {"name": "r²SCAN+rVV10", "program": "dft", "known_error": "In our tests on 74 crystals, 83 quadrupole couplings of various elements lay typically 10% from the measured ones, and within 25% four times in five, though small ones can be far off."}, "notes": ["The gradients are for atoms at rest. Vzz is the tensor's principal value of largest size. A coupling is the size of eQVzz/h, for the isotope's tabulated quadrupole moment Q (Stone, IAEA, INDC(NDS)-0833, 2021). A site's number counts its element's sites in the structure's order.", "Spin–orbit coupling is left out, which can move the gradients at and beside Sn and Te. In our tests it moved some heavy elements' by next to nothing, and Bi's in Bi₂Se₃ by over half.", "The remaining notes are on the crystal's structure and ground state.", "Without spin–orbit coupling, a narrow gap in r²SCAN+rVV10 of a compound of Sb, Te, Hg or Tl can be too wide as well as too narrow."], "caution": "Some of these results are doubtful; see the notes after them.", "values": {"sites": {"Sn": {"Vzz_1e21_V_per_m2": -2.36, "asymmetry": 0.84}, "Ge1": {"Vzz_1e21_V_per_m2": -2.16, "asymmetry": 0.29, "Vzz_axis": "at 28° to its shortest bond (to Te)", "isotope": "73Ge", "quadrupole_coupling_size_MHz": 10.2, "highest_NQR_line_MHz": 1.69}, "Ge2": {"Vzz_1e21_V_per_m2": -2.47, "asymmetry": 0.78, "Vzz_axis": "at 30° to its shortest bond (to Te)", "isotope": "73Ge", "quadrupole_coupling_size_MHz": 11.7, "highest_NQR_line_MHz": 1.85}, "Te1": {"Vzz_1e21_V_per_m2": 2.46, "asymmetry": 0.61}, "Te2": {"Vzz_1e21_V_per_m2": 5.43, "asymmetry": 0.5}, "Te3": {"Vzz_1e21_V_per_m2": -5.17, "asymmetry": 0.99}}}, "structure": {"cell": {"a": 12.126, "b": 6.128, "c": 6.145}, "sites": [["Sn", "2a", 0, 0.2387, 0], ["Ge", "2a", 0, 0.7777, 0.4872], ["Ge", "4b", 0.2495, 0.2838, 0.4846], ["Te", "2a", 0, 0.2435, 0.5167], ["Te", "2a", 0, 0.7458, 0.033], ["Te", "4b", 0.2435, 0.7411, 0.5326]], "relaxed_in": "r²SCAN+rVV10", "starting_structure": "a calculated one from the Alexandria database"}, "ground_state": {"method": "r²SCAN+rVV10", "program": "dft", "energy_above_hull_meV_per_atom": 41, "magnetic_order": "none"}, "notes_on_the_results": {"notes": ["By Löwdin's projections, Ge1's p orbital along the axis of Vzz holds 0.75 electrons, and the two across it 0.72 each on average; Ge2's p orbital along the axis of Vzz holds 0.75 electrons, and the two across it 0.72 each on average. These counts move charge from anions to cations, so they compare only between sites with like neighbours, and to about 0.03 electron. In our tests an imbalance of under 0.2 electron followed the gradient poorly.", "Where the asymmetry is near 1, Vzz's sign and axis say little."]}, "run_times": {"this_property": ["r²SCAN+rVV10 single point with electric field gradients (16 atoms, 100 k-points): 15 s on 16 vCPUs (AMD EPYC).", "r²SCAN+rVV10 single point (16 atoms, 100 k-points): 16 s on 16 vCPUs (AMD EPYC).", "Together these used 8.3 vCPU-minutes."]}}